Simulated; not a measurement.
{"property": "local vibrational modes of a defect", "host": "bulk 2H-WSe₂", "formula": "WSe2", "defect": "O on a site of Se", "symbol": "O_Se", "charge": "0", "space_group_of_the_host": "P6_3/mmc", "series": ["Local modes of an atom on a site of Se in bulk 2H-WSe₂", "Local modes of O_Se in bulk 2H-WSe₂, by charge", "Local modes of O_Se(0) across hosts"], "method": "Every value is calculated by DFT, and not measured, in the plane-wave PAW program VASP 6.6.1, and is in the meta-GGA r²SCAN unless it's under another method's name. The cell has 72 sites, on the measured lattice (Schutte et al., Journal of Solid State Chemistry, 1987, doi:10.1016/0022-4596(87)90057-0), with one mean-value k-point, a cutoff of 500 eV and the PAW files O_GW_new, Se_GW and W_sv_GW. Each run began with a rough one in PBEsol. The form and spin that it starts from were the lowest at this charge in HSE06, in a search of many sites, shapes and spins in our DFT code, on an earlier build, in which this charge is stable for some Fermi levels. That leaves out states whose carrier spreads into the host's bands. Such a search misses a lower form in about 4% of cases. r²SCAN relaxed that start, and moved the light atom (O#1) by ±0.02 Å along three axes. The other force constants began as the perfect supercell's in r²SCAN, with guessed springs for new bonds. Those that a local mode needs were then calculated, by further moves along it, until at least 95% of it lay along calculated moves. That analysis is by our own code. To compare methods, the screened hybrid HSE06 and the GGAs PBEsol and RPBE were each set to relax the defect in that cell, and to move it there along the highest of those modes, up to three (only the highest of a degenerate set), allowing for a small change in their shape. All keep that one lattice. Each method's own would change its values. There is no dispersion term, spin–orbit coupling, temperature or zero-point expansion of the lattice.", "lab_check": "For modes of heavier atoms, r²SCAN passed a check against 45 measured lines in semiconductors, with none in an oxide. It found no mode for one. Its harmonic values of the rest were 2.0% off on average and 9% at worst, and its changes between defects in one host were 8% off, with the right sign in 269 of the 270 that were over 3%. HSE06 was about 2% off, and PBEsol and RPBE 3 to 4% too low. Over both H and heavier atoms, 45 isotope shifts were 4.6% off. Most of the measured lines were read in abstracts, reviews and tables, and no mode in a gap of the host's bands was among them.", "known_error": "In 95 defects in oxides, nitrides and other crystals with wide gaps, a cell of about twice this size changed local modes by 0.5% on average and 2.6% at most, but for one that relaxed otherwise. A 2×2×2 k-mesh changed those of about 120 defects by 0.2% on average and 3% at most. Harder PAW files at 950 eV changed 115 defects' modes by 0.5% on average and 7% at most. Moving every atom changed three defects' by at most 0.2%. A mode near a band's edge can count as local in one cell and not in another, and one can be missed if it's weakly localised, above all in a gap, or if it lies mostly on a displaced neighbour. Under 1,000 cm⁻¹ HSE06's values, which come from its forces, are now and then rough. ", "definitions": "A local mode here lies outside the perfect crystal's phonon bands (over 1% above their top, or in a gap and 2.5% clear of them), and has at least 30% of its kinetic energy on the light atoms and their neighbours. The defect's other atoms may have modes of their own, which are given apart, and only where they were calculated and lie over 2% above the bands. The point group is that of the atoms within about 3 Å of the defect, to 0.05 Å. Modes that it makes degenerate are given as one, at their mean, since the cell's shape and its k-points can split them, and can lower the point group too. Wavenumbers are harmonic unless they're called anharmonic, and are for each element's commonest isotope. Whether a mode shows in infrared absorption or Raman scattering isn't calculated. A light atom's force constants and own wavenumbers are with every other atom held, along its three principal axes, and aren't lines of a spectrum. Its quartiles are those of the wavenumbers among which its kinetic energy along that axis is shared once all atoms move. Inside the host's bands these are rough, since they rest mostly on the perfect crystal's force constants, and are no sharp lines. A small v is a vacancy.", "structure_in_r²SCAN": {"shape": "One O lies 0.65 Å from a 3-fold site of Se, with 3 W at 2.07 Å.", "point_group": "C3v", "atoms_Å": {"O#1": "0.000 0.000 0.000", "W#2": "1.544 -0.895 -1.047", "W#3": "-0.004 1.783 -1.050", "W#4": "-1.545 -0.891 -1.052", "Se#5": "0.003 -0.001 -2.841"}, "largest_force_left_eV/Å": 0.003}, "electrons_in_r²SCAN": {"net_spin_μB": 0, "least_gap_within_one_spin_at_the_k_point_eV": 1.72, "energies_of_other_net_spins_above_it_unrelaxed_eV": {"2 μB": 1.68}}, "top_of_the_host's_phonon_bands_in_r²SCAN": "313 cm⁻¹, from the force constants of a perfect cell of 120 sites. Those lack the long-range field of the longest longitudinal optical waves, which may lie higher, or in a gap. Without that field a gap among the optical bands can also close, and a mode in it then isn't listed.", "local_modes": [{"r²SCAN_wavenumber_cm⁻¹": 526, "degeneracy": 1, "lies": "68% above the host's phonon bands", "shares_of_its_kinetic_energy": {"O#1": 0.94}, "moves_for_a_longest_of_1": {"O#1": "-0.02 0.00 1.00"}, "changes_of_bonds_with_those_moves": {"O#1–W#3": 0.55, "O#1–W#2": 0.55, "O#1–W#4": 0.53}, "direction_of_O#1's_move": "1° from the c axis", "isotopes_in_r²SCAN": [{"change": "¹⁸O in place of ¹⁶O at O#1", "wavenumber_cm⁻¹": 498, "shift_cm⁻¹": -28.2}], "by_method_cm⁻¹": {"r²SCAN": 526, "HSE06": 533, "PBEsol": 512, "RPBE": 504}, "methods'_range_as_%_of_their_mean": 5.5}, {"r²SCAN_wavenumber_cm⁻¹": 486, "degeneracy": 2, "split_in_this_cell_into_cm⁻¹": [487, 484], "lies": "55% above the host's phonon bands", "shares_of_its_kinetic_energy": {"O#1": 0.96}, "isotopes_in_r²SCAN": [{"change": "¹⁸O in place of ¹⁶O at O#1", "wavenumber_cm⁻¹": 459, "shift_cm⁻¹": -26.6}], "by_method_cm⁻¹": {"r²SCAN": 487, "HSE06": 496, "PBEsol": 484, "RPBE": 470}, "methods'_range_as_%_of_their_mean": 5.3}, {"r²SCAN_wavenumber_cm⁻¹": 157, "degeneracy": 1, "lies": "in the gap between the host's phonon bands, from 147 to 175 cm⁻¹", "motion": "It's mostly a motion of other atoms, with under a tenth of its kinetic energy on O#1.", "shares_of_its_kinetic_energy": {"W#2": 0.22, "W#3": 0.21, "W#4": 0.19, "Se#5": 0.06}, "moves_for_a_longest_of_1": {"O#1": "0.00 0.00 -0.70", "W#2": "0.84 -0.54 -0.06", "W#3": "-0.06 0.97 -0.08", "W#4": "-0.83 -0.43 -0.11", "Se#5": "0.03 -0.01 0.80"}, "changes_of_bonds_with_those_moves": {"O#1–W#3": 0.52, "O#1–W#2": 0.54, "O#1–W#4": 0.5}, "by_method_cm⁻¹": {"r²SCAN": 157, "HSE06": 161, "PBEsol": 153, "RPBE": 152}, "methods'_range_as_%_of_their_mean": 5.8}], "light_atoms_in_r²SCAN": [{"atom": "O#1", "neighbours_Å": {"W#3": 2.069, "W#2": 2.069, "W#4": 2.071}, "principal_axes": [{"axis": "-0.02 0.00 1.00", "force_constant_eV/Å²": 15.4, "own_wavenumber_cm⁻¹": 512, "quartiles_cm⁻¹": [530, 530, 530]}, {"axis": "-0.58 0.82 -0.01", "force_constant_eV/Å²": 13.4, "own_wavenumber_cm⁻¹": 478, "quartiles_cm⁻¹": [490, 490, 490]}, {"axis": "0.82 0.58 0.02", "force_constant_eV/Å²": 13.3, "own_wavenumber_cm⁻¹": 475, "quartiles_cm⁻¹": [480, 480, 480]}]}], "bonds_by_method_Å": {"mean from O#1 to W#3, W#2 and W#4": {"r²SCAN": 2.07, "HSE06": 2.063, "PBEsol": 2.067, "RPBE": 2.088}}, "host_crystal": {"primitive_cell_Å": ["3.2820 0.0000 0.0000", "-1.6410 2.8423 0.0000", "0.0000 0.0000 12.9600"], "supercell_matrices": {"72 sites": [[-2, 2, 0], [-4, -2, 0], [1, 0, 1]]}}, "run_times": ["r²SCAN relaxation, force constants and local modes, in VASP, in the small cell (72 atoms): 2,597 s on 16 vCPUs (AMD EPYC).", "HSE06 relaxation and displacements, in VASP, in the small cell (72 atoms): 4,397 s on 32 vCPUs (AMD EPYC).", "PBEsol relaxation and displacements, in VASP, in the small cell (72 atoms): 447 s on 16 vCPUs (AMD EPYC).", "RPBE relaxation and displacements, in VASP, in the small cell (72 atoms): 965 s on 16 vCPUs (Intel Xeon).", "r²SCAN single point at another spin, in VASP, in the small cell (72 atoms): 201 s on 32 vCPUs (AMD EPYC)."]}